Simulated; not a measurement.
{"formula": "NaMnP", "space_group": "P4/nmm", "property": "Bader charges", "method": {"name": "r²SCAN, with Bader's analysis of the density", "program": "our DFT code", "known_error": "In our tests on over 100 crystals, our DFT code's and VASP's mean charges of an element differed by 0.01 e in the median, and by about 0.3 e at most, in perchlorates, where our DFT code's match a calculation with all the electrons."}, "notes": ["A Bader charge is not an oxidation state: in a salt it's usually smaller, and in an alloy it also counts how the atoms share the space.", "Our own script averages the atoms' charges, and gives any maximum of the density on a bond between two like atoms of a non-metal or metalloid to those atoms.", "The remaining notes are on the crystal's structure and ground state.", "r²SCAN can choose the wrong magnetic order, or give one to a crystal that really has none."], "caution": "The crystal's structure or ground state is in some doubt; see the notes after the results.", "structure": {"origin_choice": 2, "cell": {"a": 4.056, "c": 6.827}, "sites": [["Na", "2c", 0.25, 0.25, 0.3593], ["Mn", "2a", 0.75, 0.25, 0], ["P", "2c", 0.25, 0.25, 0.7962]], "relaxed_in": "r²SCAN", "starting_structure": "a calculated one from the Materials Project"}, "values": {"mean_charges_e": {"Na": 0.82, "Mn": 0.8, "P": -1.62}, "mean_basin_volumes_Å3": {"Na": 9.8, "Mn": 13.1, "P": 33.2}}, "ground_state": {"method": "r²SCAN", "program": "our DFT code", "energy_above_hull_meV_per_atom": 0, "magnetic_order": "antiferromagnetic"}, "notes_on_the_results": {"notes": ["The remaining notes are on the crystal's structure and ground state.", "Without a U, the gap in r²SCAN of a compound with moments on an open d shell can be several times too narrow."]}, "run_times": {"this_property": ["Our DFT code, r²SCAN single point with Bader charges (6 atoms, 392 k-points, spin-polarised): 26 s on 4 vCPUs (AMD EPYC)."]}}